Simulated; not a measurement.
{"step": "Si–H → bare Si + H in a nearby bond, in a cell of charge +1", "site": "a dangling bond on Si, backed by two O and one Si", "place": "1.4 Å into the amorphous SiO₂ from interface 1, Si(110) under SiO₂", "stack": "SiO₂ on Si(110)", "series": ["H that leaves one passivated site, to end in a nearby bond (at H123, a dangling bond on Si, backed by two O and one Si) in a stack of SiO₂ on Si(110), by the charge", "X–H → bare X + H in a nearby bond, in a cell of charge +1 (X is the site's own atom), at the dangling bond that H123 leaves in a stack of SiO₂ on Si(110), and in stacks of the same bonding, by the channel's share of Ge"], "model": "The clean cell has 231 atoms and is 10.9 × 11.5 Å in the plane. It repeats 19 Å of Si and 12 Å of amorphous SiO₂, with no vacuum. In the plane the Si has r²SCAN's lattice constant (a = 5.444 Å). The film is one small, fully bonded network of about 2.3 g/cm³, which stands in for the glass. The channel's atoms with one, two and three bonds to O number 10, 1 and 0 at interface 1, and 10, 0 and 0 at interface 2. The cell is one of 48 networks that were annealed by switching bonds under a model of springs, with six H atoms on chosen sorts of site. The learned potential PET-MAD relaxed the lowest, and r²SCAN chose among eight for a low energy, a clean gap, a small field in the channel and a usual density. The cell was aged until 47 anneals and pushes with PET-MAD proposed nothing that r²SCAN put 0.01 eV lower. r²SCAN then relaxed its atoms and its period. A real interface has many local structures, and this is only one.", "method": "Plane-wave PAW DFT in our DFT code, with waves that fade out about a cutoff of 510 eV and end at 561, the one k-point (¼, ¼, ¼) and 0.01 eV of Gaussian smearing. A model of springs sketched routes for this step, with its possible partners and the sides from which they meet. A learned potential followed those, and proposed 2 routes. The meta-GGA r²SCAN took a single point at each one's top, and relaxed the ends of each, with all atoms free in a fixed lattice. It ran a climbing-image nudged elastic band of five inner images on 2 of them, and the one with about the lowest top is given, with a preference for the named bonds and for low ends. The screened hybrid HSE06 then relaxed that route's ends and band again. The values in the double range-separated hybrid HISS are single points on HSE06's structures. A charge's periodic images are removed by this study's own solution of Komsa and Pasquarello's model for layered dielectrics. A band edge is the bulk's in the same functional, lined up by the potential in its layer. Every functional's start, top and end were solved with a search for lower electronic states. This is one step at one site of one model, and another mechanism can be lower. The energies have no vibrations, tunnelling or temperature.", "known_errors": "Against 10 measured activation energies of H₂'s reaction with dangling bonds and of the H's loss, with zero-point terms, HSE06 was 0.35 eV off on average (16% of their size). That missed our marks, but beat predicting no change between like cases. The others' mean misses were: HISS 0.36 eV (17%), r²SCAN 0.39 eV (18%). At the Si and Ge of a channel, its barriers counted from H₂ in the gas were on average 0.33 eV too low (21%), and its energies to free an H atom 0.48 eV too high (18%). Some of the measured barriers count from H₂ dissolved in the oxide, which could move that first error by 0.1 eV (6%) either way. Those are all in Si, SiGe, SiC or SiO₂, and no other material's, passivant's or step's energy was checked. This stack's HSE06 barrier for holes from Si into amorphous SiO₂, as a mean over its interfaces, is 0.91 eV (20%) under the median of 4 laboratories' measurements. This stack's HSE06 barrier for electrons from the valence edge of Si into amorphous SiO₂, as a mean over its interfaces, is 0.33 eV (8%) under the median of 2 laboratories' measurements. In 162 cases drawn at random, a wider search from another seed found a top over 0.1 eV lower in r²SCAN for 11, by up to 1.05 eV (65% of its barrier). In 124 cases, VASP's r²SCAN barrier on the same structures differed by 0.01 eV on average (0.9%).", "notes": ["In HSE06, HISS and r²SCAN the start has a hole in the stack's own bands, or on atoms further from the site. Its energy then may depend on this thin cell, so no barrier or reaction energy uses it."], "conventions": "The reaction energy is the end's less the start's. Each is this route's own local minimum, with the reactants or the products side by side, and their lowest form can lie well under it. Atoms keep their numbers in the clean stack, but for added ones and the site's own H, which follow those, and z runs across the layers. Each near atom is given in one periodic image, so a bond may cross the cell's edge. An IAO charge is an atom's charge in our DFT code's intrinsic atomic orbitals. This thin cell's gap is wider than the bulk's, so it can hold a carrier on atoms that it would leave in a thick layer.", "bonds_in_HSE06": {"broken": ["Si113–Si117", "Si122–H232"], "formed": ["Si113–H232", "Si117–H232"]}, "reverse_barrier_eV": {"HSE06": 0.54, "HISS": 0.65, "r²SCAN": 0.51}, "eV over the neutral passivated site alone and a hole at the valence edge of Si": {"top": {"HSE06": 2.76, "HISS": 2.81, "r²SCAN": 2.9}, "end": {"HSE06": 2.22, "HISS": 2.15, "r²SCAN": 2.39}}, "paths": {"HSE06": {"distance_along_it_angstrom": [0.0, 0.82, 1.66, 1.92, 2.49, 3.53, 3.79], "uncorrected_energy_eV": [0.0, 0.25, 1.5, 1.99, 2.45, 1.93, 1.91], "lengths_angstrom": {"Si113–Si117": [2.35, 2.37, 2.41, 2.45, 2.62, 2.93, 2.88], "Si113–H232": [3.05, 2.68, 1.99, 1.8, 1.66, 1.58, 1.58], "Si117–H232": [3.74, 3.14, 2.45, 2.28, 1.82, 1.63, 1.64], "Si122–H232": [1.47, 1.48, 1.62, 1.78, 2.15, 2.93, 3.05]}}, "r²SCAN": {"distance_along_it_angstrom": [0.0, 0.59, 1.25, 1.84, 2.48, 3.2, 3.78], "uncorrected_energy_eV": [0.0, 0.1, 0.66, 1.83, 2.56, 2.15, 2.06], "lengths_angstrom": {"Si113–Si117": [2.35, 2.36, 2.4, 2.43, 2.6, 2.92, 2.89], "Si113–H232": [3.05, 2.85, 2.4, 1.9, 1.65, 1.6, 1.58], "Si117–H232": [3.73, 3.35, 2.81, 2.32, 1.83, 1.62, 1.64], "Si122–H232": [1.47, 1.48, 1.49, 1.71, 2.18, 2.68, 3.05]}}}, "hydrogen's_vibrations_in_r²SCAN": {"moving_atoms_with_all_others_held": ["H232"], "harmonic_modes_per_cm": {"start": [752, 836, 2228], "top": ["466i", 583, 1517], "end": [598, 1017, 1829]}, "zero_point_energy_to_add_eV": {"barrier": {"H": -0.106, "D": -0.075}, "reverse_barrier": {"H": -0.083, "D": -0.059}, "reaction_energy": {"H": -0.023, "D": -0.016}}}, "rates": {"about": "Estimates as (kT/h) exp(−barrier/kT), with any zero-point term above, and with no entropy or tunnelling. They are for atoms that already lie as at that end, so the supply of a reactant isn't in them. A barrier under 0.15 eV has none, nor has a path with no top between its ends, or an end that is held or that lies over a dip. The isotope ratio is from the harmonic partition functions of the modes above. An error of 0.1 eV is a factor of 18 at 125 °C, and of 6 at 400 °C.", "reverse at 125 °C": {"log10_per_second": {"HSE06": 7.1, "HISS": 5.7, "r²SCAN": 7.5}, "spread_in_decades": 1.8, "rate_over_that_with_D_for_every_moving_H": 2.1}, "reverse at 400 °C": {"log10_per_second": {"HSE06": 9.7, "HISS": 8.9, "r²SCAN": 10.0}, "spread_in_decades": 1.1, "rate_over_that_with_D_for_every_moving_H": 1.7}}, "electrons_in_HSE06": {"gap of Si, eV": 1.13, "start": {"iao_charges": {"H232": -0.15, "Si122": 1.21, "Si113": -0.22, "Si117": 0.54}, "hirshfeld_spins": {"Si41": 0.01, "Si43": 0.01, "Si47": 0.01, "Si50": 0.01}}, "top": {"iao_charges": {"H232": -0.01, "Si122": 1.17, "Si113": -0.05, "Si117": 0.61}, "hirshfeld_spins": {"Si122": 0.34, "Si113": 0.14, "Si105": 0.13, "H232": 0.06}, "localised orbitals over the valence edge of Si": [{"eV": -0.42, "spin": "up", "filling": 1.0, "largest_shares": {"Si122": 0.2, "Si105": 0.1, "Si113": 0.1, "H232": 0.1}}, {"eV": 0.75, "spin": "down", "filling": 0.0, "largest_shares": {"H232": 0.14, "Si105": 0.14, "Si113": 0.12, "Si117": 0.1}}]}, "end": {"iao_charges": {"H232": -0.08, "Si122": 1.07, "Si113": 0.0, "Si117": 0.7}, "hirshfeld_spins": {"Si122": 0.56, "Si113": 0.14}, "localised orbitals over the valence edge of Si": [{"eV": -0.77, "spin": "up", "filling": 1.0, "largest_shares": {"Si122": 0.23, "Si113": 0.09, "Si105": 0.04, "O228": 0.03}}, {"eV": 1.2, "spin": "down", "filling": 0.0, "largest_shares": {"Si122": 0.17, "Si113": 0.15, "Si105": 0.06, "Si117": 0.05}}]}}, "ends_in_HSE06": {"start": [{"atom": "H232", "bonds_angstrom": {"Si122": 1.472}}, {"atom": "Si122", "bonds_angstrom": {"H232": 1.472, "O228": 1.617, "O189": 1.625, "Si113": 2.341}, "bond_angles_degrees": [103.8, 107.5, 107.6, 110.7, 113.0, 113.7]}, {"atom": "Si113", "bonds_angstrom": {"Si122": 2.341, "Si117": 2.347, "Si118": 2.367, "Si105": 2.384}, "bond_angles_degrees": [98.4, 100.2, 104.6, 108.6, 117.6, 128.3]}, {"atom": "Si117", "bonds_angstrom": {"O205": 1.651, "Si106": 2.316, "Si119": 2.344, "Si113": 2.347}, "bond_angles_degrees": [99.1, 106.9, 107.8, 109.6, 115.6, 117.9]}], "end": [{"atom": "H232", "bonds_angstrom": {"Si113": 1.582, "Si117": 1.642}, "bond_angles_degrees": [126.4]}, {"atom": "Si122", "bonds_angstrom": {"O228": 1.615, "O189": 1.618, "Si113": 2.359}, "bond_angles_degrees": [103.2, 113.2, 116.4]}, {"atom": "Si113", "bonds_angstrom": {"H232": 1.582, "Si122": 2.359, "Si118": 2.375, "Si105": 2.384}, "bond_angles_degrees": [85.0, 99.4, 100.8, 110.0, 114.0, 135.6]}, {"atom": "Si117", "bonds_angstrom": {"O205": 1.621, "H232": 1.642, "Si106": 2.301, "Si119": 2.325}, "bond_angles_degrees": [88.0, 99.6, 102.4, 111.2, 126.4, 126.5]}]}, "near_atoms_in_HSE06_angstrom": {"start": {"H232": [0.14, 0.66, 2.04], "Si113": [0.97, 0.68, -0.89], "Si117": [-0.2, -1.34, -1.1], "Si122": [1.47, 0.64, 1.39], "O205": [-1.12, -1.77, 0.2], "Si118": [-0.29, 2.69, -0.94], "O189": [2.23, -0.71, 1.87], "O193": [-1.17, 2.82, 0.45], "O228": [2.24, 1.99, 1.83], "Si119": [1.36, -3.09, -1.04], "Si106": [-1.63, -1.23, -2.92], "O186": [2.18, -2.94, 0.39], "Si137": [-1.75, -3.14, 0.8], "Si157": [3.09, -1.96, 1.31], "Si105": [2.48, 0.69, -2.74], "O202": [-0.52, -1.12, 3.9], "Si108": [-3.0, 0.71, -2.7], "Si107": [-1.63, 2.62, -2.84], "O175": [-2.72, -0.08, 3.19], "O226": [4.28, -1.36, 0.41], "Si130": [-1.61, -0.02, 4.39], "Si154": [2.94, 3.39, 1.45], "O161": [-1.11, -4.52, 0.22], "O163": [-1.29, 1.58, 4.55], "Si112": [-0.07, -4.95, -0.97], "Si98": [-2.92, -3.19, -2.85]}, "top, those over 0.1 Å from the start": {"H232": [0.0, 0.0, 0.0], "Si113": [1.07, 0.8, -0.98], "Si117": [-0.26, -1.45, -1.08], "Si122": [1.65, 0.67, 1.21], "O205": [-1.24, -1.89, 0.15], "O228": [2.15, 2.02, 1.91], "Si137": [-1.81, -3.25, 0.83], "Si105": [2.52, 0.65, -2.92]}, "end, those over 0.1 Å from the start": {"H232": [-0.2, 0.08, -1.08], "Si113": [1.14, 0.91, -0.9], "Si117": [-0.33, -1.56, -1.19], "O205": [-1.18, -1.86, 0.16], "Si118": [-0.28, 2.81, -0.95], "Si106": [-1.71, -1.25, -3.0], "Si105": [2.51, 0.67, -2.83]}}, "other_routes_in_r²SCAN": ["Its top lies 0.09 eV over the given one's."], "run_times": ["r²SCAN relaxation in our DFT code (231 atoms): 48 s on 16 vCPUs (AMD EPYC).", "r²SCAN single point with a search for lower states in our DFT code, 4 runs (231 atoms): 91 to 190 s each on 16 vCPUs (AMD EPYC).", "sketches of the reaction's routes from a model of springs: 3 s on 2 vCPUs (AMD EPYC).", "searches for saddles and their ends with a learned potential, and not DFT (231 atoms): 15 s on one shared H100.", "r²SCAN single point in our DFT code, 2 runs (231 atoms): 61 to 77 s each on 16 vCPUs (AMD EPYC).", "r²SCAN relaxation of a reaction's end in our DFT code, 4 runs (231 atoms): 190 to 415 s each on 16 vCPUs (AMD EPYC 9755, Intel Xeon, Intel Xeon 6975P-C).", "r²SCAN elastic band in our DFT code, 2 runs (231 atoms): 1,849 to 2,091 s each on 16 vCPUs (AMD EPYC, Intel Xeon).", "HSE06 relaxation in our DFT code (231 atoms): 241 s on 16 vCPUs (AMD EPYC).", "HSE06 single point with a search for lower states in our DFT code, 4 runs (231 atoms): 31 to 36 s each on one H100.", "HSE06 relaxation of a reaction's end in our DFT code, 2 runs (231 atoms): 317 to 1,188 s each on 16 vCPUs (AMD EPYC, Intel Xeon).", "HSE06 elastic band in our DFT code (231 atoms): 5,789 s on 32 vCPUs (Intel Xeon).", "HISS single point with a search for lower states in our DFT code, 4 runs (231 atoms): 45 to 59 s each on one H100.", "r²SCAN displacements of hydrogen in our DFT code, 3 runs (231 atoms): 443 to 685 s each on 16 vCPUs (Intel Xeon)."]}